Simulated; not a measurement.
{"material": "amorphous Y₅₈Ta₄₂ oxide", "family": "amorphous high-κ oxides", "design": {"base": "Ta", "second": "Y", "second_percent": 58, "third": null, "third_percent": 0, "fourth": null, "fourth_percent": 0, "nitrogen": 0}, "nominal_atomic_percent": {"O": 65.75, "Ta": 14.38, "Y": 19.86}, "method": "One cell of this glass, which learned potentials quenched from the melt and DFT then relaxed. One cell's values scatter about the glass's. Springs kept the hot anions from pairing. So fast a quench leaves more disorder than a real glass has, and the composition may really crystallise or unmix. VASP then calculated the cells in r²SCAN+rVV10 at one k-point, without spin. A cell counts as relaxed if no force is over 0.15 eV/Å. A learned potential proposes how the ions follow a strain or a field, and directions in which it slides are pinned. That can leave one cell's modulus a fifth too high. The moduli are Voigt's averages, an upper bound. Neighbours are counted within 1.32 times the cation's usual distance to its three nearest anions, and their means are over the cations. The mean bond length averages each kind of bond's median. The formation energy is from the elements' crystals and molecules, whose runs had their own cutoff and k-meshes, with no correction. The electrons' responses are plain r²SCAN's. The spectrum is of independent electrons on a finer mesh, with the empty bands raised by HSE06's shift. Tauc's line is fitted where α is 30,000 to 200,000 per cm, and no gap is given where it ends well below the cells' lowest transitions. The index is at 633 nm, from ε∞ in a finite field, with that spectrum's dispersion.", "check_against_measurements": {"summary": "Against measurements on dense films and bulk glasses of oxides and oxynitrides, this method's mean error, and its root-mean-square error in a change, were: density 1% low and 5% (45 cases); Young's modulus 18% low and 21% (29 cases); index 1% high and 3% (34 cases); dielectric constant κ 3% low and 37% (76 cases); Tauc gap 13% low and 23% (31 cases, and 1 with no value). Over amorphous materials of all sorts, they were 1% high and 2% for 50 bond lengths, and 1% high and 13% for 53 coordination numbers. No formation energy or thermal conductivity was compared.", "properties": {"density": {"bar": "met", "least_change_taken_as_resolved": "12%"}, "Young's modulus": {"bar": "missed, with an error in a change of 21% (23% among films), against a bar of 11% and 64% for predicting no change", "least_change_taken_as_resolved": "26%"}, "refractive index": {"bar": "missed, with an error in a change of 4.1% among films, against a bar of 3.5% and 19% for predicting no change", "least_change_taken_as_resolved": "7%"}, "dielectric constant κ": {"bar": "missed, with an error in a change of 37% (45% among films), against a bar of 15% and 90% for predicting no change", "least_change_taken_as_resolved": "57%"}, "Tauc gap": {"bar": "missed, with an error in a change of 23%, against a bar of 9% and 39% for predicting no change", "least_change_taken_as_resolved": "26%"}, "mean bond length": {"bar": "missed, with an error in a change of 2.7% among films, against a bar of 2% and 22% for predicting no change", "least_change_taken_as_resolved": "4%"}, "mean coordination number": {"bar": "missed, with an error in a change of 13% (15% among films), against a bar of 10% and 69% for predicting no change", "least_change_taken_as_resolved": "17%"}}}, "atoms_in_the_cell": {"O": 65, "Ta": 14, "Y": 20}, "density_g_per_cm3": 6.952, "youngs_modulus_gpa": 143.751, "mean_coordination": 6.794, "mean_bond_length_angstrom": 2.225, "formation_energy_ev_per_atom": -3.57, "static_dielectric_constant": 22.486, "refractive_index": 2.091, "tauc_gap_ev": 4.989, "bulk_modulus_gpa": 130.164, "shear_modulus_gpa": 54.619, "electronic_dielectric_constant": 4.227, "hse06_gap_between_levels_at_gamma_ev": 4.866, "failures": [], "structure_from_the_learned_potential": {"cubic_cell_side_angstrom": 10.939, "positions_angstrom": {"O": [[4.226, 8.449, 9.34], [6.797, 0.421, 7.869], [0.874, 0.547, 2.923], [10.522, 3.36, 6.387], [8.37, 3.668, 5.301], [9.249, 10.546, 8.908], [2.015, 4.649, 8.258], [7.135, 8.712, 9.182], [0.857, 1.331, 0.376], [8.117, 8.053, 0.883], [0.733, 7.383, 5.552], [1.043, 1.914, 8.422], [4.081, 4.937, 5.792], [4.905, 9.292, 2.668], [1.565, 4.633, 5.58], [7.956, 2.376, 10.44], [9.109, 1.977, 7.849], [4.228, 3.114, 8.419], [9.402, 1.241, 3.191], [3.119, 10.734, 7.76], [10.075, 3.872, 9.537], [8.986, 9.622, 6.318], [5.52, 7.759, 0.871], [10.422, 0.752, 5.695], [6.663, 5.485, 6.227], [2.18, 9.472, 4.506], [2.175, 8.313, 1.87], [4.67, 5.647, 8.379], [2.171, 5.533, 10.726], [10.294, 5.808, 7.58], [5.105, 10.732, 5.51], [4.756, 0.208, 9.696], [9.551, 10.544, 0.522], [9.934, 5.621, 0.565], [0.346, 6.28, 3.218], [0.838, 9.666, 7.526], [8.437, 5.771, 3.844], [9.94, 8.015, 9.721], [4.809, 5.323, 0.027], [1.523, 7.319, 8.432], [2.337, 2.158, 5.976], [5.831, 6.646, 3.677], [2.086, 9.849, 10.213], [3.492, 8.358, 6.832], [6.742, 3.368, 7.903], [3.341, 2.979, 10.817], [6.802, 10.237, 0.633], [7.847, 0.998, 5.405], [7.509, 4.605, 1.529], [10.746, 3.311, 3.76], [3.297, 0.579, 1.104], [7.907, 8.317, 3.535], [5.442, 2.782, 5.564], [4.314, 1.566, 3.48], [7.114, 10.659, 3.175], [6.191, 8.31, 6.021], [10.637, 8.868, 2.943], [9.763, 2.763, 1.114], [5.677, 2.033, 0.852], [4.499, 4.174, 2.678], [6.891, 2.289, 3.267], [8.907, 7.112, 5.888], [3.056, 6.918, 4.026], [2.119, 2.986, 2.362], [7.737, 5.282, 9.669]], "Ta": [[2.425, 8.994, 8.468], [8.551, 0.324, 7.233], [8.629, 9.205, 10.302], [0.398, 2.163, 2.175], [1.309, 3.275, 7.096], [5.301, 4.268, 7.095], [4.028, 2.22, 1.659], [1.378, 7.874, 3.621], [3.498, 4.623, 9.827], [6.694, 9.015, 2.11], [7.223, 7.028, 5.13], [8.649, 4.275, 0.102], [5.953, 1.23, 4.604], [9.528, 2.278, 4.846]], "Y": [[10.41, 5.444, 5.112], [10.291, 8.047, 7.329], [2.683, 1.095, 9.702], [4.274, 9.648, 0.313], [6.734, 4.39, 3.593], [10.091, 1.631, 9.881], [9.39, 6.878, 2.276], [3.145, 3.535, 4.387], [0.252, 5.84, 9.648], [6.066, 6.821, 9.861], [2.521, 6.364, 6.566], [9.151, 10.125, 4.169], [0.846, 10.087, 1.25], [6.038, 1.93, 9.443], [4.33, 8.735, 4.719], [4.218, 6.34, 2.087], [1.652, 0.02, 5.994], [8.733, 4.215, 7.708], [5.321, 9.761, 7.769], [7.789, 1.271, 1.547]]}}, "structure_relaxed_by_dft": {"cubic_cell_side_angstrom": 10.852, "positions_angstrom": {"O": [[4.277, 8.434, 9.145], [6.78, 0.478, 7.749], [0.728, 0.223, 2.877], [10.56, 3.342, 6.392], [8.374, 3.72, 5.408], [9.211, 10.395, 8.845], [2.041, 4.625, 8.377], [7.243, 8.602, 9.09], [0.867, 1.201, 0.373], [8.054, 7.923, 1.035], [0.081, 7.654, 5.32], [1.173, 1.941, 8.216], [3.438, 4.167, 6.103], [4.848, 9.445, 2.536], [1.299, 5.031, 5.797], [7.98, 2.417, 10.355], [9.06, 1.967, 7.779], [4.232, 3.004, 8.37], [9.391, 1.276, 3.226], [3.108, 10.741, 7.659], [10.133, 3.821, 9.534], [8.778, 9.444, 6.217], [5.452, 7.708, 0.744], [10.326, 0.662, 5.725], [5.944, 5.395, 5.535], [2.074, 9.311, 4.455], [2.234, 8.012, 1.943], [4.608, 5.602, 8.122], [2.488, 5.711, 10.755], [10.279, 5.86, 7.683], [5.058, 10.602, 5.397], [4.809, 0.292, 9.534], [9.456, 10.561, 0.589], [10.097, 5.475, 0.653], [0.446, 5.924, 3.336], [0.787, 9.623, 7.483], [8.24, 5.778, 3.965], [10.022, 8.034, 9.963], [5.037, 5.184, 10.745], [1.573, 7.281, 8.366], [2.051, 2.214, 5.475], [5.75, 7.119, 3.338], [2.18, 9.771, 10.127], [3.37, 8.395, 6.685], [6.674, 3.634, 7.924], [3.268, 3.032, 10.755], [6.818, 10.056, 0.635], [7.883, 1.018, 5.351], [7.65, 4.778, 1.608], [10.821, 3.217, 3.792], [3.323, 0.611, 1.038], [7.93, 8.267, 3.724], [5.627, 2.611, 5.538], [4.497, 1.469, 3.352], [7.112, 10.533, 3.198], [5.938, 8.2, 5.998], [10.562, 8.536, 2.695], [9.709, 2.685, 1.148], [5.655, 2.122, 0.821], [4.243, 4.273, 2.635], [6.975, 2.34, 3.218], [8.306, 6.671, 6.459], [2.919, 6.662, 4.23], [2.041, 2.783, 2.312], [7.854, 5.319, 9.662]], "Ta": [[2.404, 8.987, 8.358], [8.537, 0.274, 7.167], [8.547, 9.153, 10.39], [0.319, 1.92, 2.183], [1.548, 3.315, 6.912], [5.247, 4.009, 6.765], [3.986, 2.243, 1.694], [1.254, 7.703, 3.693], [3.607, 4.57, 9.677], [6.587, 8.741, 2.247], [7.091, 7.029, 5.112], [8.701, 4.247, 0.147], [6.048, 1.049, 4.425], [9.511, 2.304, 4.945]], "Y": [[10.101, 5.499, 5.316], [10.039, 8.055, 7.459], [2.74, 1.163, 9.608], [4.462, 9.695, 0.235], [6.503, 4.371, 3.467], [10.094, 1.6, 9.766], [9.313, 6.617, 2.282], [2.256, 4.264, 3.961], [0.446, 5.8, 9.661], [6.062, 6.781, 9.599], [2.806, 6.278, 6.757], [9.353, 10.01, 4.103], [0.874, 9.791, 1.114], [6.078, 2.002, 9.354], [4.209, 8.651, 4.523], [3.927, 6.368, 1.634], [1.683, 0.082, 5.923], [8.78, 4.211, 7.793], [5.255, 9.776, 7.592], [7.75, 1.21, 1.519]]}}, "run_times": ["melt and quench on the learned potential PET-MAD-S 1.6 (with VASP's single points, to correct its pressure), 6 runs (99 to 100 atoms): 2,958 to 6,740 s each on 4 vCPUs (AMD EPYC, Intel Xeon).", "r²SCAN+rVV10 relaxation in VASP, 6 runs (99 to 100 atoms): 311 to 1,759 s each on 16 vCPUs (AMD EPYC, Intel Xeon).", "r²SCAN response to a field in VASP, 4 runs (99 to 100 atoms): 2,171 to 2,618 s each on 16 vCPUs (AMD EPYC).", "r²SCAN+rVV10 force constants in VASP, 4 runs (99 to 100 atoms): 474 to 884 s each on 16 vCPUs (AMD EPYC, Intel Xeon).", "r²SCAN+rVV10 elastic constants in VASP, 6 runs (99 to 100 atoms): 927 to 1,880 s each on 16 vCPUs (AMD EPYC, Intel Xeon).", "HSE06 levels in VASP, 4 runs (99 to 100 atoms): 253 to 448 s each on 16 vCPUs (AMD EPYC).", "r²SCAN optical spectrum in VASP, 4 runs (99 to 100 atoms): 838 to 1,504 s each on 16 vCPUs (AMD EPYC)."]}